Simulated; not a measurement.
{"formula": "MgTi3Ir4", "space_group": "R-3m", "property": "optical response and colour of a metal", "method": {"name": "r²SCAN", "program": "dft", "known_error": "In our tests on 21 metals, its reflectance near 633 nm missed the measured one by 4 percentage points in the median, but by 19 to 28 in copper, TiN and AuAl₂, and in an earlier test by 38 in VN."}, "notes": ["The spectrum is that of independent particles, without local fields or spin–orbit coupling. The free electrons' damping isn't calculated, but taken as 0.1 eV. The transitions between bands are smeared by 0.1 eV, and their lifetimes, which would smooth peaks and dips, are left out.", "A reflectance is a flat surface's at normal incidence, and the colour is that of its mirror reflection in daylight. They and ε are means over polarisations. The film is free-standing and has that mean ε, and the sunlight is AM1.5G. The sphere is far smaller than the wavelength, and a value for a range is a mean over photon energy. The dip is the lowest clear local minimum from 390 to 750 nm, and its place is only rough.", "These are the figures of the magnetic order that is given, and can change much with that order. The plasma energy and colour can be far off if the moments are false.", "The lowest plasmon is taken as the first energy at which ε₁ rises through zero with an ε₂ under 2, or under 5 if that zero is sharp. The strongest peak of energy loss can lie far higher. Over 8 eV ε₁ often grazes zero, so the plasmon can be many eV wide, and another zero could have counted. Its energy hasn't been tested against measurement.", "The remaining notes are on the crystal's structure and ground state.", "The magnetic orders were compared without spin–orbit coupling, which is strong on Ir, and can change which is lowest."], "caution": "The crystal's structure or ground state is in some doubt; see the notes after the results.", "values": {"unscreened_plasma_energy_of_free_electrons_eV": 3.36, "least_unscreened_plasma_energy_over_polarisations_eV": 3.28, "polarisation_of_plasmon_and_onset": "none, as they are those of the mean ε", "lowest_plasmon_eV": 13.11, "interband_onset_eV": null, "reflectance_percent": {"450 nm": 52, "550 nm": 49, "633 nm": 50, "650 nm": 51}, "permittivity_at_633_nm": {"ε1": 8.1, "ε2": 21}, "dip_in_reflectance": {"wavelength_nm": 580, "reflectance_percent": 48}, "interband_ε2": {"0.5 eV": 52, "0.75 eV": 29, "1 eV": 24, "1.25 eV": 21, "1.5 eV": 28, "2 eV": 20, "3 eV": 24, "5 eV": 14}, "colour_CIELAB": {"L*": 76, "a*": 0, "b*": -3, "C*": 3}, "sunlight_absorbed_by_an_opaque_piece_percent": 46, "daylight_through_a_10_nm_film_percent": 21, "width_of_hyperbolic_range_eV": 0.0, "absorption_of_a_small_sphere_in_water_um2_per_um3": {"400 to 700 nm": 8.9, "700 to 1350 nm": 4.4}, "mean_interband_ε2_from_800_to_2500_nm": 28}, "structure": {"cell": {"a": 4.386, "c": 21.456}, "sites": [["Mg", "3a", 0, 0, 0], ["Ti", "3b", 0, 0, 0.5], ["Ti", "6c", 0, 0, 0.2528], ["Ir", "6c", 0, 0, 0.1287], ["Ir", "6c", 0, 0, 0.3783]], "relaxed_in": "r²SCAN", "starting_structure": "a calculated one from the Alexandria database"}, "ground_state": {"method": "r²SCAN", "program": "dft", "energy_above_hull_meV_per_atom": 56, "magnetic_order": "ferromagnetic"}, "notes_on_the_results": {"notes": ["The free electrons' plasma energy is 3.36 eV (3.4 across c and 3.3 along c). The mean ε₁ first rises through zero at 0.90 eV, but with an ε₂ of 27 that is too damped to count as a plasmon. The lowest zero that is sharp, or has little loss, is the plasmon at 13.11 eV.", "Up to 8 eV, the mean ε₂ of the transitions between bands has local peaks of 29 at 1.6 eV and 24 at 3.1 eV. It is already over 1 at 0.3 eV, the lowest energy that is looked at, so no onset is given. A clear window, in which it stays under 1 just above the plasmon, is looked for only where the plasmon lies under 5 eV.", "The absorption of a small sphere of it in water has no strong, clear peak between 0.5 and 5 eV, but rises to 38 μm² per μm³ by 5 eV. The sphere's plasmon needs ε₁ near −3.5 and a small ε₂.", "From 3.65 eV to 3.87 eV, ε₁ is negative for one polarisation and positive for another. But to count as hyperbolic it has to be larger in size than ε₂ in both, and no such range is 0.05 eV wide. Within that stretch it comes nearest at 3.72 eV, where ε is −1.3 + 23i across c and 1.2 + 21i along c.", "The remaining notes are on the crystal's structure and ground state.", "DFT often gives a metal weak moments that the real one lacks, so this one's may not be real."]}, "run_times": {"this_property": ["r²SCAN single point with independent-particle optics (8 atoms, 864 k-points, 131 bands, k·p interpolation between the k-points, spin-polarised): 68 s on 16 vCPUs (AMD EPYC)."]}}